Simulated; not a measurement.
{"formula": "La5CuBi3", "space_group": "P6_3/mcm", "property": "magnetic ground state among collinear orders", "method": {"name": "r²SCAN+rVV10", "program": "dft", "known_error": "On metals with no moment on V to Ni or in an f shell in our tests, it told rightly whether a magnet has a net moment or is an antiferromagnet in 4 of 7, gave moments to 7 of 18 that have no magnetic order, and made weak magnets' moments several times too large. Its competing phases and elements may have used one too. Put on one zero, their energies agreed within 0.13 meV per atom in nine of ten, but about one magnetic run in fifty ended in another state."}, "notes": ["The moments are spins alone, and a site's is that within a sphere whose radius is about 0.4 of its atom's shortest bond.", "A label such as La1 counts that element's sites, in the structure's order.", "The values with spin–orbit coupling rest on a further run, with no atom moved and the spins started along c. All the others leave it out.", "The polarisation is averaged over about 0.1 eV."], "caution": "Some of these results are doubtful; see the notes after them.", "values": {"magnetic_order": "ferromagnetic", "kind_of_order_is_decided_in_this_method": true, "net_moment_μB_per_formula_unit": 2.53, "magnetisation_T": 0.11, "site_moments_μB": {"La1": 0.31, "La2": 0.16, "Cu": 0.1, "Bi": -0.04}, "spin_polarisation_at_fermi_level_percent": 4, "with_spin_orbit": {"sizes_of_spin_moments_μB": {"La": {"from": 0.16, "to": 0.28}}, "net_spin_moment_μB_per_formula_unit": 2.49}, "without_it_on_the_same_k_points": {"sizes_of_spin_moments_μB": {"La": {"from": 0.16, "to": 0.28}}, "net_spin_moment_μB_per_formula_unit": 2.46}, "list_of_orders": [{"order": "parallel spins", "energy_meV_per_magnetic_atom": 0}, {"order": "no moments", "energy_meV_per_magnetic_atom": 9.9}]}, "structure": {"cell": {"a": 9.789, "c": 6.744}, "sites": [["La", "4d", "1/3", "2/3", 0], ["La", "6g", 0.2552, 0, 0.25], ["Cu", "2b", 0, 0, 0], ["Bi", "6g", 0.6157, 0, 0.25]], "relaxed_in": "r²SCAN+rVV10", "starting_structure": "a calculated one from the Materials Project"}, "ground_state": {"method": "r²SCAN+rVV10", "program": "dft", "energy_above_hull_meV_per_atom": 29}, "notes_on_the_results": {"notes": ["By their coarse meshes of k-points, the list's energies can be several meV off.", "DFT often gives a metal weak moments that the real one lacks, so this one's may not be real.", "This is the lowest state found from nine collinear starts. The list's distances and energies, per La, are from rougher runs with fewer k-points, on the structure relaxed from parallel spins. With the two compared states relaxed and with the full k-points, the best other state lies 10.3 meV per La higher."]}}